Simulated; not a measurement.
{"formula": "Ti2FeNi", "space_group": "P4/mmm", "property": "optical response and colour of a metal", "method": {"name": "r²SCAN", "program": "dft", "known_error": "In our tests on 21 metals, its reflectance near 633 nm missed the measured one by 4 percentage points in the median, but by 19 to 28 in copper, TiN and AuAl₂, and in an earlier test by 38 in VN."}, "notes": ["The spectrum is that of independent particles, without local fields or spin–orbit coupling. The free electrons' damping isn't calculated, but taken as 0.1 eV. The transitions between bands are smeared by 0.1 eV, and their lifetimes, which would smooth peaks and dips, are left out.", "A reflectance is a flat surface's at normal incidence, and the colour is that of its mirror reflection in daylight. They and ε are means over polarisations. The film is free-standing and has that mean ε, and the sunlight is AM1.5G. The sphere is far smaller than the wavelength, and a value for a range is a mean over photon energy. The dip is the lowest clear local minimum from 390 to 750 nm, and its place is only rough.", "These are the figures of the magnetic order that is given, and can change much with that order. The plasma energy and colour can be far off if the moments are false.", "The lowest plasmon is taken as the first energy at which ε₁ rises through zero with an ε₂ under 2, or under 5 if that zero is sharp. The strongest peak of energy loss can lie far higher. Over 8 eV ε₁ often grazes zero, so the plasmon can be many eV wide, and another zero could have counted. Its energy hasn't been tested against measurement.", "The remaining notes are on the crystal's structure and ground state.", "r²SCAN puts the magnetic metals Cr, Fe and Co too low in energy beside many of their compounds, so one that has been made can seem unstable, most of all where that element is among its competing phases.", "r²SCAN can give a metal moments that are too large, or that the real one lacks, and can choose the wrong order."], "caution": "The crystal's structure or ground state is in some doubt; see the notes after the results.", "values": {"unscreened_plasma_energy_of_free_electrons_eV": 5.33, "least_unscreened_plasma_energy_over_polarisations_eV": 5.21, "polarisation_of_plasmon_and_onset": "none, as they are those of the mean ε", "lowest_plasmon_eV": 15.47, "interband_onset_eV": null, "reflectance_percent": {"450 nm": 49, "550 nm": 48, "633 nm": 50, "650 nm": 49}, "permittivity_at_633_nm": {"ε1": 6.0, "ε2": 20}, "dip_in_reflectance": {"wavelength_nm": 490, "reflectance_percent": 48}, "interband_ε2": {"0.5 eV": 23, "0.75 eV": 21, "1 eV": 24, "1.25 eV": 21, "1.5 eV": 19, "2 eV": 20, "3 eV": 22, "5 eV": 12}, "colour_CIELAB": {"L*": 75, "a*": 2, "b*": 0, "C*": 2}, "sunlight_absorbed_by_an_opaque_piece_percent": 44, "daylight_through_a_10_nm_film_percent": 24, "width_of_hyperbolic_range_eV": 0.0, "absorption_of_a_small_sphere_in_water_um2_per_um3": {"400 to 700 nm": 11, "700 to 1350 nm": 6.4}, "mean_interband_ε2_from_800_to_2500_nm": 21}, "structure": {"cell": {"a": 3.006, "c": 5.897}, "sites": [["Ti", "2g", 0, 0, 0.2451], ["Fe", "1c", 0.5, 0.5, 0], ["Ni", "1d", 0.5, 0.5, 0.5]], "relaxed_in": "r²SCAN", "starting_structure": "a calculated one from the Alexandria database"}, "ground_state": {"method": "r²SCAN", "program": "dft", "energy_above_hull_meV_per_atom": 21, "magnetic_order": "ferromagnetic", "kind_of_order_is_decided_in_this_method": false}, "notes_on_the_results": {"notes": ["The free electrons' plasma energy is 5.33 eV (5.4 across c and 5.2 along c). The mean ε₁ first rises through zero at 1.38 eV, but with an ε₂ of 21 that is too damped to count as a plasmon. The lowest zero that is sharp, or has little loss, is the plasmon at 15.47 eV.", "Up to 8 eV, the mean ε₂ of the transitions between bands has a local peak of 23 at 3.3 eV. It is already over 1 at 0.3 eV, the lowest energy that is looked at, so no onset is given. A clear window, in which it stays under 1 just above the plasmon, is looked for only where the plasmon lies under 5 eV.", "At 633 nm, depending on the polarisation, it reflects 49% across c and 52% along c, a contrast of 3 points.", "The absorption of a small sphere of it in water has no strong, clear peak between 0.5 and 5 eV, but rises to 38 μm² per μm³ by 5 eV. The sphere's plasmon needs ε₁ near −3.5 and a small ε₂.", "From 1.27 eV to 1.58 eV, ε₁ is negative for one polarisation and positive for another. But to count as hyperbolic it has to be larger in size than ε₂ in both, and no such range is 0.05 eV wide. Within that stretch it comes nearest at 1.33 eV, where ε is −2.4 + 23i across c and 2.0 + 18i along c.", "The remaining notes are on the crystal's structure and ground state.", "The magnetic order is undecided, since the lowest states are too close to rank with confidence."]}, "run_times": {"this_property": ["r²SCAN single point with independent-particle optics (4 atoms, 3,872 k-points, 968-point k-mesh for the optics, 70 bands, k·p interpolation between the k-points, spin-polarised): 81 s on 4 vCPUs (AMD EPYC)."]}}